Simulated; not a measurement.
{"formula": "C17H14NOP", "space_group": "P-1", "property": "orbital make-up of the electronic states", "method": {"name": "r²SCAN+rVV10, with Löwdin's projections of the states", "program": "our DFT code", "known_error": "In our tests on 61 crystals, our DFT code and VASP agreed within 0.05 eV on a centre and 1 point on a share nine times in ten, but another choice of orbitals often changes a share by 10 to 60% of itself, and typically moves a centre by 0.1 eV, or by 0.3 for an early metal's d and 0.7 for a metal's p."}, "notes": ["Our DFT code projects the states on free atoms' orbitals, made orthogonal by Löwdin's method, and our own script averages over energy, so counts and shares are approximate.", "A shell's centre is the mean energy of the middle 80% of its filled states, over all its element's atoms, and its marks are the means around their 10% and 90% points. Its count includes its share of the bonds, so a formally empty shell has one too.", "Energies are from the valence-band top, and states are counted down to −12 eV. A shell may have gaps between its marks, so its centre is a mean and needn't be a level. Weight in a distant band can pull a mark far out, and the centre too.", "The shares of the highest filled and the lowest empty state are means over any states that are degenerate with them. Those within 0.3 eV can differ, since a flatter band nearby can outweigh that state.", "The rest of the states lies in shells that aren't named, such as most elements' outer s, or in no orbital, as between the atoms.", "The remaining notes are on the crystal's structure and ground state.", "In a crystal of molecules, the gap in r²SCAN+rVV10 was typically 35 to 45% narrower than by G₀W₀ in our tests."], "caution": "Some of these results are doubtful; see the notes after them.", "values": {"filled_shells": {"C 2p": {"electrons_per_atom": 2.9, "centre_eV": -4.81, "lower_mark_eV": -9.6, "upper_mark_eV": -1.2}, "H 1s": {"electrons_per_atom": 0.7, "centre_eV": -5.99, "lower_mark_eV": -10.1, "upper_mark_eV": -3.1}, "P 3p": {"electrons_per_atom": 2.8, "centre_eV": -2.87, "lower_mark_eV": -7.5, "upper_mark_eV": -0.1}, "O 2p": {"electrons_per_atom": 4.7, "centre_eV": -3.11, "lower_mark_eV": -6.7, "upper_mark_eV": -0.6}, "N 2p": {"electrons_per_atom": 3.6, "centre_eV": -6.42, "lower_mark_eV": -11.1, "upper_mark_eV": -1.5}}, "shares_within_0.3_eV_of_the_valence_band_top_percent": {"C 2p": 53, "P 3p": 26, "O 2p": 10, "N 2p": 1, "H 1s": 1, "the rest": 9}, "shares_within_0.3_eV_of_the_conduction_band_bottom_percent": {"C 2p": 73, "N 2p": 13, "P 3p": 3, "O 2p": 2, "H 1s": 1, "the rest": 8}, "shares_of_the_highest_filled_state_percent": {"C 2p": 52, "P 3p": 27, "O 2p": 9, "N 2p": 2, "H 1s": 1, "the rest": 9}, "shares_of_the_lowest_empty_state_percent": {"C 2p": 72, "N 2p": 14, "O 2p": 3, "P 3p": 3, "H 1s": 1, "the rest": 8}}, "structure": {"cell": {"a": 8.081, "b": 8.966, "c": 10.258, "alpha": 71.32, "beta": 74.7, "gamma": 79.04}, "sites": [["C", "2i", 0.0251, 0.2306, 0.3931], ["C", "2i", 0.0723, 0.3378, 0.1407], ["C", "2i", 0.0787, 0.8476, 0.1841], ["C", "2i", 0.0769, 0.7184, 0.8579], ["C", "2i", 0.1126, 0.6849, 0.2407], ["C", "2i", 0.1242, 0.3144, 0.2664], ["C", "2i", 0.124, 0.827, 0.6057], ["C", "2i", 0.1759, 0.801, 0.731], ["C", "2i", 0.1988, 0.9307, 0.0729], ["C", "2i", 0.2692, 0.604, 0.1883], ["C", "2i", 0.2935, 0.4598, 0.5094], ["C", "2i", 0.3172, 0.4093, 0.649], ["C", "2i", 0.3357, 0.3525, 0.4326], ["C", "2i", 0.3531, 0.8511, 0.0179], ["C", "2i", 0.3879, 0.6886, 0.0765], ["C", "2i", 0.3842, 0.2574, 0.7071], ["C", "2i", 0.436, 0.1469, 0.626], ["H", "2i", 0.0426, 0.0897, 0.775], ["H", "2i", 0.0172, 0.6201, 0.325], ["H", "2i", 0.0626, 0.21, 0.4919], ["H", "2i", 0.1155, 0.6995, 0.956], ["H", "2i", 0.1489, 0.4012, 0.0409], ["H", "2i", 0.1696, 0.0573, 0.0285], ["H", "2i", 0.1995, 0.8918, 0.506], ["H", "2i", 0.2436, 0.5806, 0.4634], ["H", "2i", 0.2918, 0.8453, 0.731], ["H", "2i", 0.2811, 0.4936, 0.7106], ["H", "2i", 0.4061, 0.2175, 0.813], ["H", "2i", 0.4447, 0.9132, 0.9279], ["H", "2i", 0.4382, 0.121, 0.4329], ["H", "2i", 0.5075, 0.6259, 0.0329], ["P", "2i", 0.3265, 0.3903, 0.2482], ["O", "2i", 0.4921, 0.9911, 0.3332], ["N", "2i", 0.4031, 0.202, 0.4921]], "relaxed_in": "r²SCAN+rVV10", "starting_structure": "a measured one from the Crystallography Open Database"}, "ground_state": {"method": "r²SCAN+rVV10", "program": "our DFT code", "energy_above_hull_meV_per_atom": 213, "magnetic_order": "none"}, "notes_on_the_results": {"notes": ["What a shell has below the lowest energy that is counted, as in the 2s bands of N, O and F, is left out, so its count can be short. That limit may run through a band here, so the marks and centres of H 1s and N 2p may depend on it."]}, "run_times": {"this_property": ["Our DFT code, r²SCAN+rVV10 single point with density of states (68 atoms, 36 k-points, 294-point k-mesh for the density of states): 2.5 min on 16 vCPUs (AMD EPYC)."]}}